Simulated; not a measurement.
{"formula": "Sr2Ge2Se5", "space_group": "P2_1/c", "property": "point defect", "of": {"defect": "Cl on Se's site", "site": ["Se", "4e", 0.3224, 0.5079, 0.286]}, "method": {"name": "HSE06 supercell at one k-point, with the atoms held where r²SCAN+rVV10 left them after a search in PBEsol, and corrected for its size", "program": "VASP 6.6.1, with our DFT code for the band gap and the permittivities, and pydefect 0.10.1 for the correction"}, "notes": ["Only the nearest neighbours are listed, so longer bonds may be left out.", "The remaining notes are on the crystal's structure and ground state.", "The gap in r²SCAN+rVV10 is typically 20 to 30% too narrow, by our tests."], "caution": "Some of these results are doubtful; see the notes after them.", "structure": {"cell": {"a": 8.451, "b": 12.29, "c": 12.094, "beta": 130.58}, "sites": [["Sr", "4e", 0.0142, 0.1625, 0.4685], ["Sr", "4e", 0.4597, 0.6971, 0.5211], ["Ge", "4e", 0.1589, 0.0507, 0.1638], ["Ge", "4e", 0.4861, 0.0195, 0.6879], ["Se", "4e", 0.0656, 0.2056, 0.2214], ["Se", "4e", 0.0996, 0.0887, 0.9406], ["Se", "4e", 0.253, 0.5575, 0.9575], ["Se", "4e", 0.3224, 0.5079, 0.286], ["Se", "4e", 0.4776, 0.7125, 0.7928]], "relaxed_in": "r²SCAN+rVV10", "starting_structure": "a calculated one from the Materials Project"}, "values": {"host_band_gap_eV": 2.15, "stable_charges": null, "transition_levels": [{"charges": "+1/-1", "above_valence_band_eV": null, "below_conduction_band_eV": null}]}, "ground_state": {"method": "r²SCAN+rVV10", "program": "our DFT code", "energy_above_hull_meV_per_atom": 0, "magnetic_order": "none"}, "notes_on_the_results": {"notes": ["Charges from +1 to −3 were calculated, in a supercell of 72 atoms whose images lie 12.1 Å apart. There, at one mean-value k-point, away from Γ, VASP relaxed 19 defect structures with PBEsol, and then, with r²SCAN+rVV10, the best at each charge that the defect held. A relaxation stops, often at its first step in the second functional, once it is predicted to gain under 4 meV more in the first or 8 meV in the second, and that gain is counted. One that runs out of steps may have up to 50 meV left. The size correction (after Kumagai and Oba) uses a static permittivity of 11.5 to 15.6 by axis. Of three sites it is on the one that is lowest at a charge of +1, by 0.59 and 0.85 eV in PBEsol. Its other charges were started only there, and on another site its levels may differ. Of the five sites that Se has, only three were calculated.", "VASP then ran HSE06 on four of the defect's structures and on the perfect cell, with the atoms held. Those are the states that were stable in r²SCAN or might become so, and the hybrid hasn't tested any other charge. The valence-band top is the perfect cell's highest level, moved by r²SCAN's step from its k-point to the true top, and the gap of 2.1 eV is HSE06's by our DFT code.", "As the Fermi level rises through the gap, the defect's charge seems to go from +1 to −1. (+1/−1) isn't settled: at a charge of 0, the search for a trapped electron found only one that has at most a quarter of its orbital on any one atom, and whose depth this method can't give. Whatever that state's energy, the charges +1 and −1 cross 1.91 eV above the valence-band top and 0.24 eV below the conduction-band bottom, so the donor level is at least that deep. The charge of −1 may not be stable at all, since the state at a charge of 0 may lie lower.", "Counting from the valence-band top, the study from r²SCAN+rVV10's energies, in the same gap, has (+1/−1) unsettled at 1.80 eV.", "At a charge of +1, it has 3 Sr at 2.96 to 3.01 Å, 1 Ge at 3.48 Å and 2 Se at 3.50 to 3.58 Å, where Se had 1 Ge at 2.36 Å, 2 Sr at 3.10 to 3.13 Å and 2 Se at 3.61 to 3.66 Å, and lies 0.3 Å off the site, and one Ge atom has moved 1.0 Å away from the defect's site. At a charge of −1, it has 1 Ge at 2.82 Å, 3 Sr at 2.97 to 3.07 Å and 1 Se at 3.34 Å, where Se had 1 Ge at 2.36 Å and 3 Sr at 3.10 to 3.25 Å, and lies 0.6 Å off the site, and 2 Ge atoms have moved 1.0 to 1.1 Å off their sites."], "on_the_method": {"known_error": "Twenty donors' levels were 0.13 eV from measured ones on average, but the eight deeper than 0.1 eV were 0.3 off and the worst 1.2."}}, "run_times": {"this_property": ["Our DFT code, r²SCAN single point (36 atoms, 12 k-points): 48 s on 4 vCPUs (AMD EPYC).", "Our DFT code, r²SCAN single point (36 atoms, 54 k-points): 38 s on 16 vCPUs (AMD EPYC).", "Our DFT code, r²SCAN single point with band energies, 3 runs (36 atoms, 12 k-points): from 33 s (bands at 29 k-points) to 57 s (bands at 54 k-points) on 16 vCPUs (AMD EPYC), summing to 2.0 min.", "Our DFT code, HSE06 single point with band energies (36 atoms, 8 k-points, bands at 2 k-points): 6.0 min on 32 vCPUs (AMD EPYC).", "Our DFT code, r²SCAN single point with band energies (36 atoms, 24 k-points, bands at 4 k-points): 19 s on 16 vCPUs (AMD EPYC).", "Our DFT code, r²SCAN DFPT Γ-point phonons, permittivity and Born charges with their ground state (36 atoms, 24 k-points, further k-points of its own for the field's response): 7.3 min on 16 vCPUs (AMD EPYC).", "pydefect, finite-size charge corrections, 35 runs: 2 to 4 s each on 4 vCPUs (AMD EPYC), summing to 83 s.", "Its runs, timed or not, include those on the perfect crystal, and the semilocal search for the defect's structures."]}}